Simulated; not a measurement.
{"formula": "Al2SiO5", "space_group": "Pnma", "property": "point defect", "of": {"defect": "interstitial O"}, "method": {"name": "r²SCAN supercell at one k-point, searched from several starting structures in PBEsol, relaxed in VASP, given its energies by single points in our DFT code, corrected for its size, and set against HSE06's band edges", "program": "VASP 6.6.1 for the supercells' structures, with our DFT code for their energies, our DFT code for the band edges and the permittivity, and pydefect 0.10.1 for the correction", "known_error": "This sort of defect wasn't checked systematically, but donors' levels deeper than 0.1 eV were 0.4 eV from measured ones on average, and anion vacancies' 0.6 eV; formation energies were 0.5 eV off for Schottky and Frenkel pairs, nearly all in halides, and a like calculation of neutral oxygen vacancies was 0.8 eV off. All those tests but the oxygen vacancies' had VASP's energies for the supercells, and not our DFT code's. The cells weren't relaxed again in our DFT code, which would usually change the energies only slightly. A capture's relaxation and emission peak are more sensitive to that."}, "notes": ["Charges from +2 to −2 were calculated, in a supercell of 64 atoms whose images lie 9.5 Å apart. There, at one mean-value k-point, away from Γ, VASP relaxed 16 defect structures with PBEsol, and then, with r²SCAN, the best at each charge that the defect held. A relaxation stops, often at its first step in the second functional, once it is predicted to gain under 4 meV more in the first or 8 meV in the second, and that gain is counted. One that runs out of steps may have up to 50 meV left. The size correction (after Kumagai and Oba) uses a static permittivity of 6.5 to 7.5 by axis.", "The remaining notes are on the crystal's structure and ground state.", "The gap in r²SCAN is typically 20 to 30% too narrow, by our tests."], "caution": "Some of these results are doubtful; see the notes after them.", "values": {"host_band_gap_eV": 7.07, "stable_charges": [2, 1, 0, -1, -2], "transition_levels": [{"charges": "+2/+1", "above_valence_band_eV": 0.78, "below_conduction_band_eV": 6.29}, {"charges": "+1/0", "above_valence_band_eV": 1.69, "below_conduction_band_eV": 5.39}, {"charges": "0/-1", "above_valence_band_eV": 2.94, "below_conduction_band_eV": 4.14}, {"charges": "-1/-2", "above_valence_band_eV": 3.51, "below_conduction_band_eV": 3.56}], "formation_energy_with_fermi_level_at_valence_band_top_eV": {"+2": null, "+1": null, "0": 3.49, "-1": 6.42, "-2": 9.94}, "formation_energy_with_fermi_level_in_mid_gap_eV": 2.86, "growth_for_these_energies": {"favours_the_defect": "most", "chemical_potentials_from_elements_at_0_K_eV": {"O": -1.1}, "in_equilibrium_with": ["O₂ gas at 1000 K and 1 bar"]}, "opposite_growth": {"chemical_potentials_from_elements_at_0_K_eV": {"O": -4.54}, "in_equilibrium_with": ["elemental Si", "solid Al₂O₃ from the Materials Project"], "adds_to_formation_energy_eV": 3.44}, "unpaired_electrons": {"+2": 0, "+1": 1, "0": 0, "-1": 1, "-2": 0}, "capture_of_a_carrier": {"charge_before": -1, "captures": "electron", "zero_phonon_line_eV": 3.56, "relaxation_energy_eV": 2.56, "mean_phonon_energy_meV": 79, "huang_rhys_factor": 32.3, "classical_barrier_to_nonradiative_capture_eV": 0.1, "emission_peak_if_radiative_eV": null, "emission_width_at_300_K_eV": null}}, "structure": {"cell": {"a": 7.68, "b": 5.767, "c": 7.499}, "sites": [["Al", "4a", 0, 0, 0], ["Al", "4c", 0.1549, 0.25, 0.3575], ["Si", "4c", 0.3403, 0.25, 0.8464], ["O", "4c", 0.0017, 0.25, 0.5231], ["O", "4c", 0.0665, 0.25, 0.1431], ["O", "4c", 0.4091, 0.25, 0.6399], ["O", "8d", 0.2227, 0.0143, 0.8742]], "relaxed_in": "r²SCAN", "starting_structure": "a measured one from the Crystallography Open Database"}, "ground_state": {"method": "r²SCAN", "program": "our DFT code", "energy_above_hull_meV_per_atom": 0, "magnetic_order": "none"}, "notes_on_the_results": {"notes": ["Aligned by the mean electrostatic potential, HSE06's valence-band top lies 0.90 eV below r²SCAN's, and its conduction-band bottom 0.20 eV above r²SCAN's, whose gap is 5.97 eV with the supercell's settings. Unless it is said below, a deep level stays put while those edges move, so its depth changes by that edge's shift.", "The formation energies and levels are from single points in our DFT code with r²SCAN, at the same k-point, on the structures that VASP relaxed: the perfect cell's and the defect's at charges of +2, +1, 0, −1 and −2. The elements' energies are our DFT code's too, as the chemical potentials are. The structures, the spins, the orbitals that decide which states count and the relaxation that follows a capture are VASP's. So are r²SCAN's own gap and band edges above, and the energy by which the perfect crystal traps a carrier, which therefore compares only roughly with the energies here.", "At a charge of −2, it has 1 Si at 1.79 Å and 2 Al at 1.86 to 1.93 Å, and one O atom has moved 0.8 Å away from it. At a charge of −1, with one unpaired electron and 90% of the atoms' spin on two O, it has 1 Si at 1.76 Å, 1 Al at 1.84 Å and 1 O at 2.01 Å, and one O atom has moved 0.8 Å away from it. At a charge of 0, it has 1 O at 1.57 Å and 1 Al at 1.80 Å. At a charge of +1, with one unpaired electron and 64% of the atoms' spin on one O, it has 1 O at 1.38 Å, and one Al atom has moved 1.4 Å away from it. At a charge of +2, it has 2 O at 1.41 to 1.59 Å, and one Al atom has moved 1.4 Å away from it.", "From its element at 0 K, whatever else that would form, it costs 1.10 eV less.", "At a charge of −1 the defect can capture an electron from the conduction-band bottom, which frees 3.56 eV. The atoms then move, by 3.3 amu^½ Å in mass-weighted distance, and give 2.56 eV to phonons, so the emission peaks at 1.00 eV. Of that relaxation, 0.60 eV is the correction for the cell's size, mostly for the ions' polarisation beyond it. The motion and its forces are only those within the cell. By the forces that set off that motion, the phonons' mean energy is 79 meV, and so the Huang–Rhys factor is 32. That makes the band 1.06 eV wide at half its height in the cold, and 1.11 eV at 300 K. The two states' parabolas cross 0.10 eV up, which is the classical barrier to capture without light. Any error in HSE06's gap passes into these energies. Stiff modes rule the phonons' mean energy, so the Huang–Rhys factor is a lower bound. By these energies so much of what the capture frees goes to phonons that it would hardly give light, so its peak and width are only for information. In our tests in GaN, this method's emission peaks were 0.15 to 0.9 eV too low.", "O₂ is taken as no richer than at 1000 K and 1 bar, and all else is at 0 K. With the Fermi level less than 2.10 eV below the conduction-band bottom its energy is below zero, so it would form until it had pushed the Fermi level back.", "The level (+2/+1) lies inside r²SCAN's own valence band, and would leave the gap if it moved with that edge to HSE06's. By this method, the last hole at a charge of +2 is bound hardly more deeply, if at all, than one that traps itself in the perfect crystal, which gains 1.06 eV with its self-interaction avoided. So it may belong or pass to the host, and that charge may not be stable. Each charge's spin was chosen at a k-point that splits degenerate levels, and in PBEsol unless another came close there, so a higher one may be the true one. Only its likeliest places were calculated, so a lower one may have been missed. Only the nearest neighbours are listed, so longer bonds may be left out. HSE06 often makes so wide a gap too narrow, by a few tenths of an eV or, in the widest, by over 2 eV, so levels may lie further from one edge or both than is given, and one just inside the true gap may be missed. The edges' error also passes into the formation energies of charged states, and of those with a shallow or localised carrier.", "Another form of this crystal is 5 meV per atom lower, so this one may be unstable to a distortion that this supercell can't hold.", "At one or more charges, the potentials at the distant atoms, on which the correction for the supercell's size is aligned, disagree among themselves. So that correction is unusually uncertain there, and the values that it's likeliest to spoil aren't given."]}, "run_times": {"this_property": ["Our DFT code, r²SCAN single point (32 atoms, 36 k-points): 11 s on 4 vCPUs (AMD EPYC).", "Our DFT code, HSE06 single point with band energies (32 atoms, 16 k-points, bands at 2 k-points): 62 s on 16 vCPUs (AMD EPYC).", "Our DFT code, r²SCAN single point with band energies (32 atoms, 54 k-points, bands at 4 k-points): 15 s on 4 vCPUs (AMD EPYC).", "Our DFT code, r²SCAN DFPT Γ-point phonons, permittivity and Born charges with their ground state (32 atoms, 36 k-points, further k-points of its own for the field's response): 47 s on 16 vCPUs (AMD EPYC).", "pydefect, finite-size charge corrections, 18 runs: 2 s each on 4 vCPUs (Intel Xeon), summing to 36 s.", "Our DFT code, r²SCAN single point, 6 runs (1 k-point): from 9 s (65 atoms) to 19 s (65 atoms, spin-polarised, charged cell) on 4 vCPUs (Intel Xeon), summing to 79 s.", "Its runs, timed or not, include those on the perfect crystal, and any on an element, but not those behind its hull of competing phases."]}}